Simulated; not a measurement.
{"formula": "K3Y(BO3)2", "space_group": "Pnnm", "property": "relaxed structure and formation energy", "method": {"name": "r²SCAN", "program": "dft", "known_error": "On oxides and halides in our tests, it missed measured formation enthalpies by 0.07 eV per atom and volumes by 1% on average. Its competing phases and elements may have used any of our builds. Put on one zero, their energies agreed within 0.13 meV per atom in nine of ten, but about one magnetic run in fifty ended in another state."}, "notes": ["A learned potential took the relaxation's first steps, and DFT finished it. No distortion of lower symmetry was looked for, except any that an order of spins or orbitals brings, so the crystal may be unstable against one.", "The hull is built from a list of measured and predicted phases of these elements, in the same method. Most of those were relaxed by a learned potential and then loosely by DFT, which in a few left the potential's cell as it was.", "In our tests the cohesive energies of 22 transition metals missed by 0.4 eV per atom on average, and a compound carries its elements' errors in proportion.", "A label such as K1 counts that element's sites, in the structure's order.", "The formation energy is relative to bcc K, hcp Y (ferromagnetic in r²SCAN, unlike the real metal; the moments lower that metal by about 40 meV per Y atom), α-rhombohedral B and O₂ molecules.", "Our list of phases has no other structure of this formula, so none was compared.", "The gap in r²SCAN is typically 20 to 30% too narrow, by our tests."], "values": {"formation_energy_eV_per_atom": -2.702, "energy_above_hull_meV_per_atom": 0, "cohesive_energy_eV_per_atom": 5.71, "band_gap_eV": 3.75, "gap_is_direct": true, "least_direct_gap_eV": 3.75, "density_g_per_cm3": 3.05, "volume_Å3_per_atom": 14.68, "magnetic_order": "none", "dimensions_of_bonding": 3, "is_polar": false, "nearest_neighbours_Å": {"B–O": 1.38, "Y–O": 2.25, "K–O": 2.73}, "neighbours": {"K1": "6 O (4 at 2.73 and 2 at 2.78 Å)", "K2": "9 O (6 at 2.75 to 2.79 and 3 at 3.22 to 3.41 Å) [1 more O at 3.86 Å]", "Y": "6 O (2 at 2.25 and 4 at 2.27 Å) [YO₆ octahedron]", "B": "3 O at 1.38 Å", "O1": "1 B at 1.38 Å, 1 Y at 2.25 Å and 4 K (1 at 2.78, 2 at 2.79 and 1 at 3.41 Å)", "O2": "1 B at 1.38 Å, 1 Y at 2.27 Å and 4 K (3 at 2.73 to 2.76 and 1 at 3.22 Å)"}, "shortest_distances_of_other_pairs_Å": {"K–B": 3.13, "K–Y": 3.4, "K–K": 3.48}, "lowest_mixture_of_other_formulas": [{"formula": "K4B2O5", "space_group": "C2/c", "share_of_atoms": 0.55, "formation_energy_eV_per_atom": -2.24, "structure_is_by_analogy": true}, {"formula": "K3Y3(BO3)4", "space_group": "P2_1/c", "share_of_atoms": 0.367, "formation_energy_eV_per_atom": -3.009, "structure_is_from": "the Materials Project"}, {"formula": "Y2O3", "space_group": "Ia-3", "share_of_atoms": 0.083, "formation_energy_eV_per_atom": -3.871, "structure_is_from": "the Materials Project"}], "energy_above_that_mixture_meV_per_atom": -44}, "structure": {"cell": {"a": 6.8, "b": 9.366, "c": 5.533}, "sites": [["K", "2a", 0, 0, 0], ["K", "4g", 0.2286, 0.3322, 0], ["Y", "2d", 0, 0.5, 0.5], ["B", "4g", 0.2366, 0.666, 0], ["O", "4g", 0.3071, 0.8046, 0], ["O", "8h", 0.2002, 0.5968, 0.2164]], "relaxed_in": "r²SCAN", "before_relaxation": {"source": "a calculated one from the Materials Project", "space_group": "Pnnm", "cell": {"a": 6.907, "b": 9.447, "c": 5.582}, "sites": [["K", "2a", 0, 0, 0], ["K", "4g", 0.2325, 0.3327, 0], ["Y", "2d", 0, 0.5, 0.5], ["B", "4g", 0.2365, 0.666, 0], ["O", "4g", 0.3077, 0.8042, 0], ["O", "8h", 0.2002, 0.5968, 0.2163]]}}, "notes_on_the_results": {"notes": ["Through its 6 O, Y shares corners with 6 B. Through its 3 O, B shares corners with 3 Y. That count leaves out K.", "The relaxed crystal is itself among the listed phases, one from the Materials Project, and the Materials Project or the COD lists a sample in its space group.", "No moments survive from a start with parallel spins.", "The band gap is direct, at Γ."]}, "run_times": {"relaxation_and_ground_state": ["The learned potential PET-MAD, first guess at the structure, which DFT may not use (24 atoms): 13 s on 4 vCPUs (Intel Xeon).", "r²SCAN single point (24 atoms, 36 k-points, spin-polarised): 23 s on 4 vCPUs (AMD EPYC).", "r²SCAN single point (24 atoms, 120 k-points): 10 s on 16 vCPUs (AMD EPYC).", "r²SCAN relaxation (24 atoms, 36 k-points, 5 steps): 10 s on 16 vCPUs (AMD EPYC).", "r²SCAN single point with band energies (24 atoms, 36 k-points, bands at 55 k-points): 10 s on 16 vCPUs (AMD EPYC).", "r²SCAN single point with band energies (24 atoms, 36 k-points, bands at 4 k-points): 14 s on 4 vCPUs (AMD EPYC).", "Together these used 11 vCPU-minutes."]}}